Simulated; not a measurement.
{"formula": "BiSb3", "space_group": "Pmm2", "property": "orbital make-up of the electronic states", "method": {"name": "r²SCAN+rVV10, with Löwdin's projections of the states", "program": "our DFT code", "known_error": "In our tests on 61 crystals, our DFT code and VASP agreed within 0.05 eV on a centre and 1 point on a share nine times in ten, but another choice of orbitals often changes a share by 10 to 60% of itself, and typically moves a centre by 0.1 eV, or by 0.3 for an early metal's d and 0.7 for a metal's p."}, "notes": ["Our DFT code projects the states on free atoms' orbitals, made orthogonal by Löwdin's method, and our own script averages over energy, so counts and shares are approximate.", "A shell's centre is the mean energy of the middle 80% of its filled states, over all its element's atoms, and its marks are the means around their 10% and 90% points. Its count includes its share of the bonds, so a formally empty shell has one too.", "Energies are from the Fermi level, and states are counted down to −17 eV. A shell may have gaps between its marks, so its centre is a mean and needn't be a level. Weight in a distant band can pull a mark far out, and the centre too.", "Densities of states are of both spins, and are converged to about 5%, except beside narrow peaks and in dips. Those at the Fermi level are averaged over about 0.1 eV, so beside a steep edge they take in its tail.", "The rest of the states lies in shells that aren't named, such as most elements' outer s, or in no orbital, as between the atoms.", "These states are calculated without spin–orbit coupling, which would split Bi 6p and Sb 5p."], "structure": {"cell": {"a": 4.337, "b": 6.267, "c": 4.692}, "sites": [["Bi", "1a", 0, 0, 0], ["Sb", "1b", 0, 0.5, 0.0891], ["Sb", "1c", 0.5, 0, 0.5721], ["Sb", "1d", 0.5, 0.5, 0.4971]], "relaxed_in": "r²SCAN+rVV10", "starting_structure": "a calculated one from the Alexandria database"}, "values": {"filled_shells": {"Bi 6s": {"electrons_per_atom": 1.9, "centre_eV": -11.23, "lower_mark_eV": -12.8, "upper_mark_eV": -5.6}, "Bi 6p": {"electrons_per_atom": 3.0, "centre_eV": -3.4, "lower_mark_eV": -8.3, "upper_mark_eV": -1.2}, "Sb 5s": {"electrons_per_atom": 1.8, "centre_eV": -9.31, "lower_mark_eV": -11.9, "upper_mark_eV": -4.4}, "Sb 5p": {"electrons_per_atom": 3.2, "centre_eV": -3.12, "lower_mark_eV": -7.7, "upper_mark_eV": -1.1}}, "states_at_the_fermi_level_per_eV_per_atom": 0.069, "mean_states_per_eV_per_atom_in_ranges_from_the_fermi_level": {"−1.5 to 0 eV": 0.39, "−0.3 to 0 eV": 0.057, "0 to 0.3 eV": 0.083, "0 to 1.5 eV": 0.49}, "shares_at_the_fermi_level_percent": {"Sb 5p": 56, "Bi 6p": 25, "Sb 5s": 12, "Bi 6s": 3, "the rest": 3}, "states_at_the_fermi_level_per_eV_per_atom_of_its_element": {"Bi 6s": 0.009, "Bi 6p": 0.069, "Sb 5s": 0.011, "Sb 5p": 0.052}}, "ground_state": {"method": "r²SCAN+rVV10", "program": "our DFT code", "energy_above_hull_meV_per_atom": 15, "magnetic_order": "none"}, "notes_on_the_results": {"notes": ["Within 1.5 eV of the Fermi level the density of states, per eV and atom and averaged over about 0.1 eV, is highest (0.76) at +0.85 eV. Within 1.5 eV of the Fermi level it is lowest (0.022) at −0.05 eV.", "The remaining notes are on the crystal's structure and ground state.", "Another structure of this formula, one built by analogy with a form of SnP₃, in space group R-3m, lies 7 meV per atom below the crystal."]}, "run_times": {"this_property": ["Our DFT code, r²SCAN+rVV10 single point with density of states (4 atoms, 384 k-points, 2,310-point k-mesh for the density of states): 14 s on 16 vCPUs (AMD EPYC)."]}}